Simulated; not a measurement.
{"material": "Pnma Co₂Si(001) on Fm-3m ScS(100)", "family": "joints between two conductors", "design": {"substrate": "ScS", "film": "Co2Si", "fit": 1}, "method": "One abrupt interface between two stoichiometric slabs in vacuum, at 0 K, with the film strained to the substrate. Indices are on the axes of each space group's standard setting. Each crystal was relaxed beforehand in r²SCAN+rVV10 in VASP. The learned potential PET-MAD ranked its faces and endings, and with D3 chose the arrangement, and but for magnetic metals and some other magnets set the film's thinning and inner displacements and each slab's far face, which DFT holds as they are. r²SCAN+rVV10 in our DFT code (PAW, 480 eV, dipole correction) relaxed up to 6 Å on each side of the interface, and the same atoms of each slab alone, for up to three pairs of endings. The values are those of the pair with the highest work of separation less the cost of its two cuts, which is the potential's less what the bare slabs gain in DFT.", "check_against_measurements": {"summary": "The works were compared with published values for 30 pairs. The 6 pairs of solid elements, whose values rest on estimated surface energies, were 0.27 J/m² off (root mean square), but the 24 of a metal on a carbide, nitride or boride, mostly measured as liquid drops and then raised by 28% (the median by which the solid metals' calculated surface energies exceed their liquids' measured surface tensions), were 1.3 J/m² too high on average, and their differences hardly beat predicting none (1.15 against 1.26 J/m²). The work functions of 41 faces, nearly all of elements, were 0.31 eV off, and 0.11 eV too low on average. Works between other compounds, and the distance, are unchecked. About a fifth of the library was added after this comparison: most of its magnets, ordered alloys and semimetals, every crystal of over 24 atoms, and those with Pr, Nd or a noble gas.", "properties": {"work of separation": {"bar": "missed, with an error in a change of 1.18 J/m², against a bar of 0.45 and 1.44 for predicting no change", "least_change_taken_as_resolved": "1.45 J/m²"}, "contact potential": {"bar": "missed, with an error in a change of 0.41 eV, against a bar of 0.30 and 0.82 for predicting no change", "least_change_taken_as_resolved": "0.45 eV"}}}, "warnings": ["Co₂Si is taken to have no magnetic order, and so has no spin here, whether or not r²SCAN would give it a moment.", "Nothing tests how far the two crystals would react in time, or whether this interface could be grown. Other faces, endings or oxygen contents can give very different values."], "substrate": {"formula": "ScS", "space_group": "Fm-3m", "lattice_lengths_A": [5.205, 5.205, 5.205], "face": "(100)", "cells_in_the_ending": 1, "outer_planes_before_relaxing": "ScS, ScS at 2.6 Å", "on_the_relaxed_bare_face": "each element's outermost atom lies at a depth of 0.0 Å for S and 0.3 Å for Sc", "bare_work_function_eV": 2.75}, "film": {"formula": "Co2Si", "space_group": "Pnma", "lattice_lengths_A": [4.798, 3.659, 6.982], "face": "(001)", "cells_in_the_ending": 1, "outer_planes_before_relaxing": "CoSi, Co at 1.1 Å, Co at 1.5 Å, CoSi at 2.4 Å", "on_the_relaxed_bare_face": "each element's outermost atom lies at a depth of 0.0 Å for Co and 0.2 Å for Si", "note": "The lattice lengths are the unstrained crystal's, and the bare levels the strained film's.", "bare_work_function_eV": 4.8}, "fit": "3 cells of Co₂Si(001) on 4 of ScS(100), with [010] along [011], in 54.2 Å² and 112 atoms; the film is strained by +2.3% and +0.6% in the plane and −0.8% along its normal", "values": {"work_of_separation_J_per_m2": 2.5, "shortest_distance_across_A": 2.2, "contact_potential_eV": 2.05}, "standard_errors": {}, "definitions": {"work_of_separation_J_per_m2": "The energy to part the interface into two relaxed slabs, with the film still strained.", "shortest_distance_across_A": "The shortest distance between an atom of the substrate and one of the film.", "contact_potential_eV": "The film's work function less the substrate's, on the bare faces that join."}, "search": ["the learned potential PET-MAD, with D3's dispersion, relaxed 32 placings, and has a work of separation of 2.83 J/m² for this one", "ScS ends, before relaxing and in one cell of its face, in ScS, ScS at 2.6 Å", "Co₂Si ends, before relaxing and in one cell of its face, in CoSi, Co at 1.1 Å, Co at 1.5 Å, CoSi at 2.4 Å"], "other_endings": [], "bonding": "shortest distance across 2.20 Å (Co–S, the film's atom first); contacts within 1.17 times their covalent radii and 0.7 Å of both atoms' shortest: Co–S 5.5 per nm² at 2.20–2.40 Å, Co–Sc 16.6 per nm² at 2.58–3.02 Å, Si–Sc 11.1 per nm² at 2.72–3.03 Å", "structure": {"cell_A": [[3.68, 0.0, 0.0], [0.0, 14.722, 0.0], [0.0, 0.0, 38.4]], "symbols": "Sc S Sc S Sc S Sc S Sc S Sc S Sc S Sc S Sc S Sc S Sc S Sc S Sc S Sc S Sc S Sc S Sc S Sc S Sc S Sc S Co Si Co Co Si Co Co Si Co Co Si Co Co Si Co Co Si Co Co Si Co Co Si Co Co Si Co Co Si Co Co Si Co Co Si Co Co Si Co Co Si Co Co Si Co Co Si Co Co Si Co Co Si Co Co Si Co Co Si Co Co Si Co Co Si Co Co Si Co Co Si Co", "substrate_atoms": 40, "positions_from_the_learned_potential_A": [[3.68, 14.72, 6.83], [1.84, 1.84, 6.53], [1.84, 1.84, 9.21], [3.68, 14.72, 9.29], [0.0, 0.0, 11.84], [1.84, 1.84, 11.84], [1.84, 1.84, 14.45], [0.0, 0.01, 14.48], [3.67, 14.62, 17.55], [1.83, 1.83, 17.09], [3.68, 3.68, 6.83], [1.84, 5.52, 6.53], [1.84, 5.52, 9.21], [3.68, 3.68, 9.29], [-0.0, 3.68, 11.84], [1.84, 5.52, 11.84], [1.84, 5.53, 14.4], [3.68, 3.68, 14.5], [3.67, 3.79, 17.58], [1.83, 5.55, 16.91], [3.68, 7.36, 6.83], [1.84, 9.2, 6.53], [1.84, 9.2, 9.21], [3.68, 7.36, 9.29], [-0.0, 7.36, 11.84], [1.84, 9.2, 11.84], [1.84, 9.22, 14.44], [3.68, 7.38, 14.48], [3.67, 7.35, 17.71], [1.84, 9.24, 17.04], [3.68, 11.04, 6.83], [1.84, 12.88, 6.53], [1.84, 12.88, 9.21], [3.68, 11.04, 9.29], [-0.0, 11.04, 11.84], [1.84, 12.88, 11.84], [1.84, 12.89, 14.34], [0.0, 11.04, 14.45], [3.68, 11.1, 17.65], [1.83, 12.86, 16.82], [3.68, 7.4, 31.87], [3.68, 5.04, 31.72], [1.84, 8.65, 30.98], [1.84, 6.16, 30.62], [3.68, 7.32, 29.71], [3.68, 4.76, 29.45], [1.84, 8.01, 28.62], [1.84, 5.41, 28.35], [3.68, 6.55, 27.54], [3.68, 4.09, 27.09], [1.84, 7.83, 26.33], [1.84, 5.53, 26.06], [3.68, 7.21, 25.16], [3.68, 4.91, 24.89], [1.84, 8.66, 24.15], [1.84, 6.18, 23.68], [3.68, 7.34, 22.91], [3.68, 4.76, 22.63], [1.84, 7.99, 21.83], [1.84, 5.38, 21.43], [3.68, 6.54, 20.63], [3.68, 4.11, 20.23], [1.84, 7.71, 19.69], [1.84, 5.47, 19.1], [3.68, 2.49, 31.87], [3.68, 0.13, 31.72], [1.84, 3.75, 30.98], [1.84, 1.25, 30.62], [3.68, 2.41, 29.71], [3.68, 14.58, 29.45], [1.84, 3.1, 28.62], [1.84, 0.5, 28.35], [3.68, 1.64, 27.54], [3.68, 13.91, 27.09], [1.84, 2.92, 26.33], [1.84, 0.62, 26.06], [3.68, 2.31, 25.16], [3.68, 0.0, 24.89], [1.84, 3.74, 24.14], [1.84, 1.27, 23.66], [3.68, 2.43, 22.89], [3.68, 14.55, 22.57], [1.84, 3.09, 21.82], [1.84, 0.47, 21.42], [3.68, 1.68, 20.62], [3.68, 13.92, 20.08], [1.84, 2.96, 19.65], [1.84, 0.75, 19.16], [3.68, 12.31, 31.87], [3.68, 9.94, 31.72], [1.84, 13.56, 30.98], [1.84, 11.07, 30.62], [3.68, 12.23, 29.71], [3.68, 9.67, 29.45], [1.84, 12.91, 28.62], [1.84, 10.31, 28.35], [3.68, 11.45, 27.54], [3.68, 9.0, 27.09], [1.84, 12.74, 26.33], [1.84, 10.44, 26.06], [3.68, 12.12, 25.16], [3.68, 9.82, 24.89], [1.84, 13.55, 24.11], [1.84, 11.1, 23.66], [3.68, 12.24, 22.85], [3.68, 9.67, 22.61], [1.84, 12.87, 21.71], [1.84, 10.32, 21.46], [3.68, 11.43, 20.5], [3.68, 8.95, 20.23], [1.84, 12.62, 19.5], [1.84, 10.22, 19.19]], "relaxed_positions_A": [[3.68, 14.72, 6.83], [1.84, 1.84, 6.53], [1.84, 1.84, 9.21], [3.68, 14.72, 9.29], [0.0, 0.0, 11.84], [1.84, 1.84, 11.84], [1.84, 1.83, 14.46], [-0.0, 0.0, 14.47], [3.68, 14.64, 17.52], [1.84, 1.8, 17.07], [3.68, 3.68, 6.83], [1.84, 5.52, 6.53], [1.84, 5.52, 9.21], [3.68, 3.68, 9.29], [0.0, 3.68, 11.84], [1.84, 5.52, 11.84], [1.84, 5.52, 14.44], [3.68, 3.67, 14.49], [3.68, 3.79, 17.62], [1.84, 5.57, 16.96], [3.68, 7.36, 6.83], [1.84, 9.2, 6.53], [1.84, 9.2, 9.21], [3.68, 7.36, 9.29], [0.0, 7.36, 11.84], [1.84, 9.2, 11.84], [1.84, 9.23, 14.43], [3.68, 7.38, 14.46], [3.68, 7.41, 17.77], [1.84, 9.28, 17.0], [3.68, 11.04, 6.83], [1.84, 12.88, 6.53], [1.84, 12.88, 9.21], [3.68, 11.04, 9.29], [0.0, 11.04, 11.84], [1.84, 12.88, 11.84], [1.84, 12.88, 14.33], [-0.0, 11.05, 14.44], [3.68, 11.11, 17.66], [1.84, 12.86, 16.81], [3.68, 7.38, 31.94], [3.68, 5.02, 31.78], [1.84, 8.64, 31.05], [1.84, 6.14, 30.68], [3.68, 7.3, 29.77], [3.68, 4.74, 29.52], [1.84, 7.99, 28.68], [1.84, 5.39, 28.41], [3.68, 6.53, 27.6], [3.68, 4.08, 27.16], [1.84, 7.81, 26.4], [1.84, 5.51, 26.13], [3.68, 7.19, 25.22], [3.68, 4.89, 24.95], [1.84, 8.63, 24.2], [1.84, 6.15, 23.74], [3.68, 7.33, 22.97], [3.68, 4.75, 22.69], [1.84, 7.96, 21.89], [1.84, 5.36, 21.46], [3.68, 6.56, 20.67], [3.68, 4.12, 20.29], [1.84, 7.73, 19.75], [1.84, 5.48, 19.16], [3.68, 2.47, 31.94], [3.68, 0.11, 31.78], [1.84, 3.73, 31.05], [1.84, 1.24, 30.68], [3.68, 2.4, 29.77], [3.68, 14.56, 29.52], [1.84, 3.08, 28.68], [1.84, 0.48, 28.41], [3.68, 1.62, 27.6], [3.68, 13.89, 27.16], [1.84, 2.91, 26.4], [1.84, 0.61, 26.13], [3.68, 2.29, 25.22], [3.68, -0.02, 24.95], [1.84, 3.71, 24.2], [1.84, 1.23, 23.71], [3.68, 2.41, 22.94], [3.68, 14.54, 22.62], [1.84, 3.09, 21.88], [1.84, 0.42, 21.41], [3.68, 1.69, 20.67], [3.68, 13.91, 20.07], [1.84, 2.98, 19.71], [1.84, 0.79, 19.18], [3.68, 12.29, 31.94], [3.68, 9.93, 31.78], [1.84, 13.54, 31.05], [1.84, 11.05, 30.68], [3.68, 12.21, 29.77], [3.68, 9.65, 29.52], [1.84, 12.89, 28.68], [1.84, 10.3, 28.41], [3.68, 11.44, 27.6], [3.68, 8.98, 27.16], [1.84, 12.72, 26.4], [1.84, 10.42, 26.13], [3.68, 12.1, 25.22], [3.68, 9.8, 24.95], [1.84, 13.52, 24.16], [1.84, 11.07, 23.72], [3.68, 12.24, 22.91], [3.68, 9.66, 22.67], [1.84, 12.84, 21.76], [1.84, 10.29, 21.47], [3.68, 11.45, 20.53], [3.68, 8.95, 20.3], [1.84, 12.6, 19.54], [1.84, 10.21, 19.22]], "largest_force_eV_per_A": 0.019}, "notes_on_the_results": {"warnings": ["Co₂Si relaxed to a volume 6% under that of the measured structure from which it started."]}, "run_times": ["structure search with the learned potential PET-MAD and D3 (112 atoms): 163 s on 16 vCPUs (AMD EPYC).", "r²SCAN+rVV10 relaxation of a slab in our DFT code, 3 runs (40 to 112 atoms): 24 to 371 s each on 16 vCPUs (AMD EPYC, Intel Xeon).", "r²SCAN+rVV10 single point of a slab in our DFT code, 3 runs (40 to 112 atoms): 23 to 286 s each on 16 vCPUs (AMD EPYC, Intel Xeon)."]}